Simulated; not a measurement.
{"formula": "C5H6BrNO4S", "space_group": "P2_1/c", "property": "orbital make-up of the electronic states", "method": {"name": "r²SCAN+rVV10, with Löwdin's projections of the states", "program": "our DFT code", "known_error": "In our tests on 61 crystals, our DFT code and VASP agreed within 0.05 eV on a centre and 1 point on a share nine times in ten, but another choice of orbitals often changes a share by 10 to 60% of itself, and typically moves a centre by 0.1 eV, or by 0.3 for an early metal's d and 0.7 for a metal's p."}, "notes": ["Our DFT code projects the states on free atoms' orbitals, made orthogonal by Löwdin's method, and our own script averages over energy, so counts and shares are approximate.", "A shell's centre is the mean energy of the middle 80% of its filled states, over all its element's atoms, and its marks are the means around their 10% and 90% points. Its count includes its share of the bonds, so a formally empty shell has one too.", "Energies are from the valence-band top, and states are counted down to −12 eV. A shell may have gaps between its marks, so its centre is a mean and needn't be a level. Weight in a distant band can pull a mark far out, and the centre too.", "The shares of the highest filled and the lowest empty state are means over any states that are degenerate with them. Those within 0.3 eV can differ, since a flatter band nearby can outweigh that state.", "The rest of the states lies in shells that aren't named, such as most elements' outer s, or in no orbital, as between the atoms.", "These states are calculated without spin–orbit coupling, which would split Br 4p.", "The remaining notes are on the crystal's structure and ground state.", "In a crystal of molecules, the gap in r²SCAN+rVV10 was typically 35 to 45% narrower than by G₀W₀ in our tests."], "caution": "Some of these results are doubtful; see the notes after them.", "values": {"filled_shells": {"C 2p": {"electrons_per_atom": 2.9, "centre_eV": -4.62, "lower_mark_eV": -8.8, "upper_mark_eV": -1.2}, "H 1s": {"electrons_per_atom": 0.7, "centre_eV": -5.17, "lower_mark_eV": -10.6, "upper_mark_eV": -2.4}, "O 2p": {"electrons_per_atom": 4.6, "centre_eV": -3.11, "lower_mark_eV": -7.6, "upper_mark_eV": -1.0}, "N 2p": {"electrons_per_atom": 1.9, "centre_eV": -7.54, "lower_mark_eV": -8.9, "upper_mark_eV": -5.6}, "S 3p": {"electrons_per_atom": 1.8, "centre_eV": -6.6, "lower_mark_eV": -10.3, "upper_mark_eV": -4.1}, "Br 4p": {"electrons_per_atom": 4.9, "centre_eV": -2.1, "lower_mark_eV": -5.5, "upper_mark_eV": -0.4}}, "shares_within_0.3_eV_of_the_valence_band_top_percent": {"C 2p": 43, "Br 4p": 31, "O 2p": 18, "H 1s": 5, "N 2p": 1, "the rest": 2}, "shares_within_0.3_eV_of_the_conduction_band_bottom_percent": {"O 2p": 53, "N 2p": 38, "C 2p": 4, "H 1s": 1, "the rest": 4}, "shares_of_the_highest_filled_state_percent": {"C 2p": 44, "Br 4p": 28, "O 2p": 21, "H 1s": 5, "N 2p": 1, "the rest": 2}, "shares_of_the_lowest_empty_state_percent": {"O 2p": 52, "N 2p": 39, "C 2p": 3, "H 1s": 1, "Br 4p": 1, "the rest": 4}}, "structure": {"cell": {"a": 4.971, "b": 17.816, "c": 9.99, "beta": 114.61}, "sites": [["C", "4e", 0.0188, 0.1, 0.2484], ["C", "4e", 0.0279, 0.2185, 0.3842], ["C", "4e", 0.1467, 0.0281, 0.229], ["C", "4e", 0.1523, 0.1393, 0.3953], ["C", "4e", 0.2059, 0.6376, 0.3528], ["H", "4e", 0.008, 0.0015, 0.1249], ["H", "4e", 0.0419, 0.7323, 0.0288], ["H", "4e", 0.1771, 0.5108, 0.8188], ["H", "4e", 0.1878, 0.2409, 0.8801], ["H", "4e", 0.3666, 0.0385, 0.2324], ["H", "4e", 0.3927, 0.1398, 0.4421], ["O", "4e", 0.1781, 0.5733, 0.0335], ["O", "4e", 0.2529, 0.7152, 0.8774], ["O", "4e", 0.2729, 0.0865, 0.6291], ["O", "4e", 0.4371, 0.2185, 0.2233], ["N", "4e", 0.0764, 0.0953, 0.5069], ["S", "4e", 0.2853, 0.7236, 0.2903], ["Br", "4e", 0.4315, 0.6124, 0.5492]], "relaxed_in": "r²SCAN+rVV10", "starting_structure": "a measured one from the Crystallography Open Database"}, "ground_state": {"method": "r²SCAN+rVV10", "program": "our DFT code", "energy_above_hull_meV_per_atom": 467, "magnetic_order": "none"}, "notes_on_the_results": {"notes": ["What a shell has below the lowest energy that is counted, as in the 2s bands of N, O and F, is left out, so its count can be short. That limit may run through a band here, so the marks and centres of H 1s and S 3p may depend on it.", "The remaining notes are on the crystal's structure and ground state.", "Its volume ends 5% smaller than in the measured structure from which it began. The calculation leaves out thermal and zero-point expansion."]}, "run_times": {"this_property": ["Our DFT code, r²SCAN+rVV10 single point with density of states (72 atoms, 45 k-points, 264-point k-mesh for the density of states): 4.5 min on 16 vCPUs (Intel Xeon)."]}}